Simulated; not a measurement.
{"material": "amorphous SiO₂/largely crystalline HfO₂ with an oxide layer of 75% Dy and 25% Zr", "family": "dipole layers between amorphous silica and largely crystalline hafnia", "design": {"dopant": "Dy", "codopant": "Zr", "share": 25}, "added_cations_1e14_per_cm2": {"Dy": 5.44, "Zr": 1.81}, "method": "Learned potentials made this structure. NEP89 quenched the two films, and PET-MAD relaxed them, and then, with every mass set to 25 u, melted the middle of the stack at 5000 K, held it at 3200 K for 4.5 ps, cooled it to 1400 K in 9 ps and then to 100 K, and relaxed it. r²SCAN in our DFT code at 500 eV (PAW, Γ point, dipole correction) then relaxed it for up to 12 steps, towards 0.12 eV/Å. Atoms tagged 0 stayed where the potentials put them, and those tagged 2 moved as one body. The undoped stacks' and crystalline oxides' values were calculated beforehand in our DFT code, with the same PAW files. A threshold shift is the vacuum step of a blank, which is the same stack with a layer of HfO₂, less this stack's. The learned potential is poor for open 4f shells, so it melted Y in place of Dy, and only the DFT relaxation tells the two apart. There Dy is trivalent, with its 4f electrons held in the core, so their levels are left out of the gap.", "check_against_measurements": "This method missed its check: for six elements, differences between mean shifts were 0.32 V off, where 0.25 was allowed and predicting no change gives 0.44. That supports a large change's direction, and not its size. The other quantities are unchecked. Measured with Dy alone, in other stacks: about −0.25 V from a 1 nm cap, of which an unknown share reached the interface (Van Elshocht et al., Journal of Vacuum Science and Technology B 27, 209, 2009). No measured shift was compared for Zr.", "limits": "There is no silicon channel, gate metal or fixed charge, and the layer was put at the interface by hand. The potentials have no explicit long-range electrostatics. PET-MAD's energies favour large dipoles more than r²SCAN's do, so it probably exaggerates differences between layers. The slab's free faces can set its gap. The melt's height is fixed by an assumed volume for each oxide, which the added thickness mostly repeats.", "note": "This is one small glass. Its step scatters from glass to glass by 0.6 to 1.2 V, depending on the layer, so only the mean of many is a prediction. A state's shares are as our DFT code divides it among the atoms, and another division would give other shares.", "caution": "Some of these results are doubtful; see the notes after them.", "zero_of_the_shifts": "The blank only adds HfO₂ to HfO₂, which should shift nothing, yet its vacuum step lies 0.26 ± 0.05 V from that of the stack with no layer, for an unknown cause. So the zero of these shifts is unsure by about that much, and those from the blank were mostly more negative than the measured ones.", "threshold_shift_of_all_cells_V": {"mean": -0.361, "standard_error": 0.074, "cells": 127, "mean_from_the_stack_with_no_layer": -0.1}, "r2SCAN": {"vacuum_step_hafnia_less_silica_eV": -2.138, "slab_gap_eV": 3.892, "highest_filled_state_shares": {"O": 0.94, "Si": 0.04, "Hf": 0.0, "Zr": 0.0, "Dy": 0.01}, "lowest_empty_state_shares": {"O": 0.39, "Si": 0.0, "Hf": 0.61, "Zr": 0.0, "Dy": 0.0}, "threshold_shift_V": 0.52, "largest_force_left_eV_per_angstrom": 0.111, "dopants": {"Dy": {"effective_coordination_number": 5.7, "oxygen_bond_angstrom": 2.29, "share_of_its_oxygens_on_Si": 0.57, "share_of_its_oxygens_on_Hf": 0.53}, "Zr": {"effective_coordination_number": 6.19, "oxygen_bond_angstrom": 2.131, "share_of_its_oxygens_on_Si": 0.36, "share_of_its_oxygens_on_Hf": 0.45}}, "Si_O_Si_bridges": 39, "oxygens_on_one_Si": 18, "O_O_bonds": 0}, "structure_from_the_learned_potentials": {"cell_angstrom": [10.5, 10.5, 30.0], "elements": "O O O O O O Si Si O Si Si O Si Si O O O Si O O O O O Si O Si O O O O O O Si O O Si Si Si O Si O O O O Si O O O Si O O Si Si Si O Si O O O Si O Si O O O Si O O O Si O O O Hf O Hf O O Hf O O O O O Hf Hf O O O O O O Hf O Hf O O O O Hf O O O O O O Hf Hf Hf Hf O O Hf O O O Hf Hf O O O Hf O O O Hf Hf Hf O Hf O O O Hf Hf O O Hf O O O O O Hf O Zr Dy O O O O O O O Dy Dy O O Dy O Dy Zr O Dy O", "tags": "010010110101110000001111100001100101110110010101000011100010001111111111211221122212122212112112111122211112121122222122212122222121121112112111111111111111111111111", "positions_angstrom": [[6.141, 8.973, 7.743], [0.951, 3.94, 13.294], [9.391, 1.949, 9.503], [10.166, 5.298, 6.697], [0.859, 7.725, 10.29], [6.963, 2.756, 8.856], [8.334, 3.183, 9.601], [2.942, 9.284, 15.746], [1.742, 6.793, 5.925], [4.351, 8.648, 10.913], [8.683, 5.002, 7.303], [8.439, 0.53, 11.525], [10.485, 2.748, 13.96], [5.029, 9.778, 13.656], [5.403, 3.307, 6.898], [3.148, 7.397, 8.102], [1.824, 9.548, 8.426], [3.17, 6.574, 6.697], [3.683, 3.306, 8.876], [4.172, 9.455, 9.493], [5.1, 9.554, 12.059], [9.724, 2.245, 12.656], [8.244, 7.295, 12.105], [3.292, 3.652, 10.513], [5.211, 7.301, 10.65], [0.199, 6.823, 6.448], [8.494, 9.266, 7.019], [4.538, 7.1, 5.969], [6.724, 8.22, 5.448], [3.347, 2.447, 11.578], [1.353, 6.368, 12.443], [7.877, 6.436, 7.082], [0.592, 8.653, 9.013], [1.786, 4.335, 10.741], [10.077, 9.801, 9.497], [9.002, 0.414, 9.989], [1.404, 7.875, 11.816], [8.179, 2.005, 12.258], [7.638, 0.006, 9.258], [8.305, 5.685, 11.821], [6.005, 6.386, 14.84], [3.407, 5.007, 6.949], [8.854, 4.558, 8.877], [9.784, 5.116, 11.448], [5.357, 8.448, 6.386], [7.968, 5.229, 13.394], [4.016, 9.436, 6.728], [6.518, 9.196, 14.205], [8.147, 7.855, 6.237], [7.968, 3.675, 6.618], [6.979, 1.038, 6.91], [7.304, 10.127, 7.731], [3.618, 3.847, 16.148], [5.499, 5.736, 10.345], [8.485, 0.34, 15.258], [4.506, 4.257, 7.865], [0.11, 7.644, 7.85], [5.345, 5.358, 8.778], [8.588, 8.296, 15.243], [3.329, 9.028, 8.177], [9.567, 7.525, 5.469], [6.842, 2.643, 7.246], [7.902, 3.181, 11.151], [1.432, 8.842, 15.611], [2.96, 8.282, 11.607], [7.565, 9.565, 15.494], [4.387, 4.781, 11.043], [4.865, 0.769, 14.205], [7.025, 5.468, 10.826], [0.841, 4.919, 11.943], [0.618, 8.94, 12.699], [0.982, 1.467, 14.308], [10.4, 3.588, 24.55], [3.428, 9.14, 19.022], [10.414, 7.824, 20.515], [10.398, 10.279, 23.025], [5.149, 9.16, 22.737], [3.468, 7.813, 20.588], [5.23, 6.74, 20.469], [5.148, 6.438, 22.538], [5.149, 3.909, 22.728], [6.896, 3.589, 24.547], [3.385, 2.548, 20.734], [8.648, 9.164, 22.732], [5.038, 1.329, 20.456], [6.898, 5.027, 23.018], [10.401, 6.395, 24.49], [10.396, 1.145, 24.502], [10.414, 0.064, 20.72], [1.647, 9.159, 22.733], [8.851, 5.376, 18.899], [1.81, 2.749, 18.879], [1.648, 7.686, 24.122], [1.759, 8.046, 18.784], [3.49, 4.028, 19.318], [8.649, 3.914, 22.736], [10.406, 5.318, 20.926], [1.697, 5.204, 19.039], [5.609, 2.987, 19.572], [6.958, 9.322, 19.073], [5.156, 1.188, 22.541], [8.648, 6.441, 22.535], [3.395, 8.835, 24.552], [6.917, 0.286, 20.764], [3.473, 5.292, 20.929], [3.391, 10.488, 20.844], [6.98, 4.356, 18.826], [1.648, 2.44, 24.126], [8.706, 6.782, 20.379], [5.148, 7.688, 24.125], [10.465, 2.574, 20.609], [8.384, 2.846, 19.092], [10.4, 5.025, 23.019], [3.399, 6.392, 24.494], [1.653, 6.436, 22.536], [10.397, 8.836, 24.549], [3.398, 10.273, 23.024], [7.491, 7.192, 13.939], [6.898, 6.395, 24.493], [6.899, 8.837, 24.55], [8.649, 1.194, 22.541], [1.704, 1.366, 20.426], [1.65, 3.907, 22.732], [5.033, 5.453, 18.887], [3.4, 3.586, 24.549], [3.399, 5.025, 23.019], [8.648, 7.691, 24.12], [5.15, 2.441, 24.123], [3.401, 1.144, 24.493], [8.806, 1.346, 20.402], [1.644, 1.187, 22.544], [6.95, 7.97, 20.693], [10.394, 2.99, 17.437], [6.899, 10.279, 23.026], [10.449, 4.062, 19.217], [1.943, 0.213, 18.714], [6.921, 5.351, 20.752], [8.649, 2.441, 24.127], [7.134, 2.236, 13.418], [8.518, 8.142, 18.708], [6.903, 1.146, 24.501], [3.018, 0.434, 16.076], [6.664, 9.642, 16.825], [1.641, 6.723, 20.393], [3.96, 2.873, 17.461], [1.594, 1.716, 17.064], [3.163, 2.186, 13.676], [2.227, 3.172, 15.653], [8.543, 0.294, 18.666], [9.372, 3.022, 15.119], [3.535, 5.36, 16.572], [5.324, 8.061, 18.808], [3.837, 8.945, 14.397], [3.761, 8.627, 16.979], [0.011, 9.899, 14.473], [5.19, 1.1, 16.618], [5.062, 0.2, 18.751], [0.047, 0.439, 16.838], [5.173, 6.653, 16.865], [4.667, 3.382, 14.979], [6.934, 3.854, 14.889], [8.892, 1.778, 16.871], [6.971, 2.294, 16.601], [10.458, 9.292, 18.722], [6.763, 4.991, 16.986]]}, "structure_after_r2SCAN": {"cell_angstrom": [10.5, 10.5, 30.0], "elements": "O O O O O O Si Si O Si Si O Si Si O O O Si O O O O O Si O Si O O O O O O Si O O Si Si Si O Si O O O O Si O O O Si O O Si Si Si O Si O O O Si O Si O O O Si O O O Si O O O Hf O Hf O O Hf O O O O O Hf Hf O O O O O O Hf O Hf O O O O Hf O O O O O O Hf Hf Hf Hf O O Hf O O O Hf Hf O O O Hf O O O Hf Hf Hf O Hf O O O Hf Hf O O Hf O O O O O Hf O Zr Dy O O O O O O O Dy Dy O O Dy O Dy Zr O Dy O", "tags": "010010110101110000001111100001100101110110010101000011100010001111111111211221122212122212112112111122211112121122222122212122222121121112112111111111111111111111111", "positions_angstrom": [[6.141, 8.973, 7.743], [1.147, 4.126, 13.094], [9.391, 1.949, 9.503], [10.166, 5.298, 6.697], [1.015, 7.795, 10.29], [6.963, 2.756, 8.856], [8.346, 3.182, 9.598], [3.586, 9.574, 15.586], [1.742, 6.793, 5.925], [4.498, 8.671, 10.882], [8.683, 5.002, 7.303], [8.521, 0.568, 11.536], [10.87, 2.886, 13.783], [5.582, 9.922, 13.429], [5.403, 3.307, 6.898], [3.148, 7.397, 8.102], [1.824, 9.548, 8.426], [3.17, 6.574, 6.697], [3.683, 3.306, 8.876], [4.172, 9.455, 9.493], [5.475, 9.551, 11.869], [10.074, 2.151, 12.594], [8.53, 7.45, 11.749], [3.415, 3.668, 10.489], [5.233, 7.259, 10.62], [0.199, 6.823, 6.448], [8.494, 9.266, 7.019], [4.538, 7.1, 5.969], [6.724, 8.22, 5.448], [3.399, 2.445, 11.52], [1.5, 6.511, 12.408], [7.877, 6.436, 7.082], [0.592, 8.653, 9.013], [2.009, 4.523, 10.618], [10.077, 9.801, 9.497], [9.012, 0.414, 9.979], [1.578, 8.015, 11.798], [8.482, 2.048, 12.272], [7.638, 0.006, 9.258], [8.553, 5.823, 11.569], [6.602, 6.786, 14.604], [3.407, 5.007, 6.949], [8.854, 4.558, 8.877], [10.018, 5.24, 11.169], [5.357, 8.448, 6.386], [8.454, 5.465, 13.198], [4.016, 9.436, 6.728], [7.139, 9.492, 13.957], [8.147, 7.855, 6.237], [7.968, 3.675, 6.618], [6.979, 1.038, 6.91], [7.304, 10.127, 7.731], [4.328, 4.071, 15.956], [5.607, 5.718, 10.333], [9.098, 0.61, 15.178], [4.506, 4.257, 7.865], [0.11, 7.644, 7.85], [5.345, 5.358, 8.778], [9.209, 8.573, 14.999], [3.329, 9.028, 8.177], [9.567, 7.525, 5.469], [6.842, 2.643, 7.246], [8.094, 3.231, 11.193], [2.078, 9.098, 15.55], [3.134, 8.454, 11.7], [8.174, 9.815, 15.265], [4.611, 4.674, 11.083], [5.398, 0.935, 13.885], [7.166, 5.523, 10.759], [1.034, 5.098, 11.777], [0.773, 9.078, 12.665], [1.483, 1.748, 14.236], [11.241, 3.953, 24.295], [4.24, 9.505, 18.852], [11.211, 8.157, 20.255], [11.239, 10.643, 22.77], [5.99, 9.525, 22.482], [4.285, 8.158, 20.397], [6.039, 7.072, 20.222], [5.989, 6.803, 22.283], [5.99, 4.273, 22.473], [7.738, 3.954, 24.292], [4.186, 2.892, 20.442], [9.489, 9.528, 22.477], [5.856, 1.695, 20.19], [7.74, 5.392, 22.763], [11.242, 6.759, 24.235], [11.237, 1.51, 24.246], [11.237, 0.402, 20.456], [2.489, 9.523, 22.478], [9.649, 5.694, 18.631], [2.544, 3.132, 18.641], [2.489, 8.051, 23.867], [2.583, 8.409, 18.588], [4.294, 4.382, 19.036], [9.49, 4.278, 22.481], [11.22, 5.658, 20.671], [2.496, 5.567, 18.793], [6.38, 3.372, 19.328], [7.746, 9.642, 18.837], [5.997, 1.552, 22.286], [9.49, 6.805, 22.28], [4.237, 9.199, 24.297], [7.723, 0.632, 20.537], [4.304, 5.626, 20.668], [4.218, 10.85, 20.605], [7.767, 4.686, 18.542], [2.49, 2.804, 23.871], [9.51, 7.11, 20.106], [5.989, 8.052, 23.87], [11.258, 2.915, 20.375], [9.153, 3.161, 18.89], [11.242, 5.39, 22.764], [4.24, 6.756, 24.239], [2.494, 6.8, 22.281], [11.238, 9.2, 24.294], [4.24, 10.637, 22.769], [8.112, 7.466, 13.676], [7.739, 6.76, 24.238], [7.74, 9.201, 24.295], [9.491, 1.558, 22.286], [2.504, 1.733, 20.17], [2.492, 4.271, 22.477], [5.848, 5.804, 18.634], [4.241, 3.95, 24.294], [4.241, 5.389, 22.764], [9.489, 8.055, 23.865], [5.991, 2.806, 23.868], [4.242, 1.508, 24.238], [9.616, 1.666, 20.172], [2.486, 1.551, 22.288], [7.765, 8.311, 20.45], [11.1, 3.294, 17.202], [7.74, 10.643, 22.77], [11.258, 4.4, 18.974], [2.751, 0.58, 18.468], [7.746, 5.686, 20.493], [9.49, 2.805, 23.872], [7.582, 2.357, 13.528], [9.31, 8.468, 18.449], [7.744, 1.511, 24.246], [3.627, 0.753, 15.738], [7.295, 9.862, 16.605], [2.452, 7.074, 20.148], [4.644, 3.053, 17.243], [2.277, 2.042, 16.846], [3.681, 2.302, 13.598], [2.898, 3.506, 15.447], [9.29, 0.606, 18.449], [9.829, 3.273, 14.974], [4.333, 5.559, 16.473], [6.096, 8.4, 18.595], [4.462, 9.094, 14.278], [4.496, 9.047, 16.813], [0.583, 10.147, 14.456], [5.89, 1.367, 16.308], [5.865, 0.557, 18.506], [0.738, 0.736, 16.706], [5.875, 7.02, 16.641], [5.356, 3.533, 14.817], [7.583, 4.136, 14.781], [9.544, 2.08, 16.767], [7.614, 2.646, 16.605], [11.262, 9.615, 18.464], [7.527, 5.4, 16.726]]}, "notes_on_the_results": {"known_limit": "Where our DFT code holds a lanthanide's 4f shell in the core, it uses pslibrary's PAW files with an added f projector. That projector was set by agreement with VASP, so a repeat in VASP isn't wholly independent. "}, "run_times": ["melt and quench of 2 cells with the learned potential PET-MAD, 64 runs (165 atoms): 3,005 to 5,240 s each on 4 vCPUs (AMD EPYC).", "r²SCAN relaxation in our DFT code, 128 runs (165 atoms): 149 to 958 s each on 16 vCPUs (AMD EPYC, Intel Xeon).", "HSE06 single point in our DFT code, 4 runs (165 atoms): 611 to 1,019 s each on 16 vCPUs (AMD EPYC, Intel Xeon)."]}